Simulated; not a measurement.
{"formula": "CsH", "space_group": "Fm-3m", "property": "large polarons", "method": {"name": "r²SCAN+rVV10, by Fröhlich's model and Feynman's solution of it, from the band masses, the Born charges and the vibrations at Γ, with the response to a field in r²SCAN", "program": "dft", "known_error": "In our tests on six simple semiconductors and halides, the electrons' coupling lay within 20% of the value that follows from measurements in five (listed by Devreese, arXiv:cond-mat/0004497) and was half of it in CuCl (whose measured phonon we took from memory), and holes, edges of d or f bands and compounds of Pb, Bi or Po weren't tested."}, "notes": ["Masses are in electron masses, at the polar phonons' energy from each band edge, and α is the Fröhlich coupling. The model leaves out short-range forces, which can trap a carrier whatever its α.", "The remaining notes are on the crystal's structure and ground state.", "A real form can lie above another if it is made at high pressure or temperature. DFT can also misrank two forms, as r²SCAN puts rutile above anatase, and hcp Co above bcc.", "The gap in r²SCAN+rVV10 is typically 20 to 30% too narrow, by our tests."], "values": {"electron_frohlich_coupling": 1.83, "electron_polaron_binding_meV": 169, "electron_polaron_mass_m_e": 0.66, "hole_frohlich_coupling": 2.32, "hole_polaron_binding_meV": 216, "hole_polaron_mass_m_e": 1.2, "mean_longitudinal_polar_phonon_meV": 90}, "structure": {"cell": {"a": 6.288}, "sites": [["Cs", "4a", 0, 0, 0], ["H", "4b", 0.5, 0.5, 0.5]], "relaxed_in": "r²SCAN+rVV10", "starting_structure": "a measured one from the Crystallography Open Database"}, "ground_state": {"method": "r²SCAN+rVV10", "program": "dft", "energy_above_hull_meV_per_atom": 6, "magnetic_order": "none"}, "notes_on_the_results": {"notes": ["ε∞ is 2.93 and ε₀ is 8.08, and 1/ε∞ − 1/ε₀, as a mean over directions, is 0.217. The longitudinal polar modes that screen most lie at about 90 meV.", "Electrons, at L: the conductivity mass is 0.47, and α uses ⟨√m⟩² = 0.47. Summed over the polar modes, α is 1.83, and with a mean phonon of 90 meV the length √(ħ/2mω) is 9.5 Å. The polaron is bound by 169 meV, and its mass is 0.66.", "Holes, at L: the conductivity mass is 0.75, and α uses ⟨√m⟩² = 0.76. Summed over the polar modes, α is 2.32, and with a mean phonon of 90 meV the length √(ħ/2mω) is 7.5 Å. The polaron is bound by 216 meV, and its mass is 1.2.", "The remaining notes are on the crystal's structure and ground state.", "The crystal lies 6 meV per atom above another structure of this formula, one from the Materials Project in space group Pm-3m."]}, "run_times": {"this_property": ["r²SCAN+rVV10 finite-difference Γ-point phonons with their ground state (2 atoms, 6×6×6 k-mesh): 11 s on 4 vCPUs (Intel Xeon).", "r²SCAN DFPT permittivity and Born charges with their ground state (2 atoms, 6×6×6 k-mesh, further k-points of its own for the field's response): 11 s on 4 vCPUs (AMD EPYC).", "r²SCAN+rVV10 single point with band energies (2 atoms, 5×5×5 k-mesh, bands at 35 k-points): 4 s on 4 vCPUs (AMD EPYC).", "Together these used 1.7 vCPU-minutes."]}}